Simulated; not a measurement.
{"formula": "BaMg3Ni", "space_group": "Pm-3m", "property": "orbital make-up of the electronic states", "method": {"name": "r²SCAN, with Löwdin's projections of the states", "program": "our DFT code", "known_error": "In our tests on 61 crystals, our DFT code and VASP agreed within 0.05 eV on a centre and 1 point on a share nine times in ten, but another choice of orbitals often changes a share by 10 to 60% of itself, and typically moves a centre by 0.1 eV, or by 0.3 for an early metal's d and 0.7 for a metal's p."}, "notes": ["Our DFT code projects the states on free atoms' orbitals, made orthogonal by Löwdin's method, and our own script averages over energy, so counts and shares are approximate.", "A shell's centre is the mean energy of the middle 80% of its filled states, over all its element's atoms, and its marks are the means around their 10% and 90% points. Its count includes its share of the bonds, so a formally empty shell has one too.", "Energies are from the Fermi level, and states are counted down to −12 eV, or −17 for Ba 5p. A shell may have gaps between its marks, so its centre is a mean and needn't be a level. Weight in a distant band can pull a mark far out, and the centre too.", "Densities of states are of both spins, and are converged to about 5%, except beside narrow peaks and in dips. Those at the Fermi level are averaged over about 0.1 eV, so beside a steep edge they take in its tail.", "The empty d shell of Ba is projected on for the shares, and not for the counts.", "The d shell of Ba is wide enough to take in part of the neighbours' states, so its weight at the Fermi level can be too high.", "These states are calculated without spin–orbit coupling, which would split Ba 5p.", "The remaining notes are on the crystal's structure and ground state.", "r²SCAN can give a metal moments that are too large, or that the real one lacks, and can choose the wrong order."], "caution": "Some of these results are doubtful; see the notes after them.", "structure": {"cell": {"a": 5.059}, "sites": [["Ba", "1a", 0, 0, 0], ["Mg", "3c", 0, 0.5, 0.5], ["Ni", "1b", 0.5, 0.5, 0.5]], "relaxed_in": "r²SCAN", "starting_structure": "a calculated one from the Alexandria database"}, "values": {"filled_shells": {"Ba 5p": {"electrons_per_atom": 6.0, "centre_eV": -13.96, "lower_mark_eV": -14.1, "upper_mark_eV": -13.9}, "Ni 3d": {"electrons_per_atom": 9.2, "centre_eV": -1.55, "lower_mark_eV": -2.0, "upper_mark_eV": -1.2}}, "states_at_the_fermi_level_per_eV_per_atom": 0.56, "mean_states_per_eV_per_atom_in_ranges_from_the_fermi_level": {"−1.5 to 0 eV": 0.92, "−0.3 to 0 eV": 0.69, "0 to 0.3 eV": 0.5, "0 to 1.5 eV": 0.45}, "shares_at_the_fermi_level_percent": {"Ba 5d": 50, "Ni 3d": 10, "the rest": 40}, "states_at_the_fermi_level_per_eV_per_atom_of_its_element": {"Ba 5d": 1.38, "Ni 3d": 0.28}}, "ground_state": {"method": "r²SCAN", "program": "our DFT code", "energy_above_hull_meV_per_atom": 64, "magnetic_order": "ferromagnetic"}, "notes_on_the_results": {"notes": ["Within 1.5 eV of the Fermi level the density of states, per eV and atom and averaged over about 0.1 eV, is highest (3.68) at the lower end of that range. Within 1.5 eV of the Fermi level it is lowest (0.29) at +0.40 eV.", "The rest of the states lies in shells that aren't named, such as most elements' outer s, or in no orbital, as between the atoms. At the Fermi level it is so large that the named shells are a poor description. Most metals' empty p shells aren't projected on, so their neighbours' counts and shares take in part of that weight."]}, "run_times": {"this_property": ["Our DFT code, r²SCAN single point with density of states, 2 runs (5 atoms, 7×7×7 k-mesh, 13×13×13 k-mesh for the density of states, spin-polarised): 28 to 29 s each on 4 vCPUs (AMD EPYC).", "Of these, the runs added for the analysis of the shells (methods run: r²SCAN) used 1.9 vCPU-minutes.", "Of these, the runs added for the analysis of the Fermi level (methods run: r²SCAN) used 1.9 vCPU-minutes.", "A calculation may also rest on runs that weren't added for it."]}}